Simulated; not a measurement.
{"formula": "YPdAl", "space_group": "P-62m", "property": "relaxed structure and formation energy", "method": {"name": "r²SCAN", "program": "dft", "known_error": "On alloys and other crystals with few anions or none in our tests, it missed measured formation enthalpies by 0.05 eV per atom and volumes by 1.5% on average."}, "notes": ["A learned potential took the relaxation's first steps, and DFT finished it. No distortion of lower symmetry was looked for, except any that an order of spins or orbitals brings, so the crystal may be unstable against one.", "The hull is built from a list of measured and predicted phases of these elements, in the same method. Most of those were relaxed by a learned potential and then loosely by DFT, which in a few left the potential's cell as it was.", "In our tests the cohesive energies of 22 transition metals missed by 0.4 eV per atom on average, and a compound carries its elements' errors in proportion.", "The states at the Fermi level are averaged over about 0.1 eV.", "A label such as Pd1 counts that element's sites, in the structure's order.", "The formation energy is relative to hcp Y (ferromagnetic in r²SCAN, unlike the real metal; the moments lower it by about 40 meV per atom), fcc Pd (ferromagnetic in r²SCAN, unlike the real metal; the moments lower it by about 10 meV per atom) and fcc Al.", "A real form can lie above another if it is made at high pressure or temperature. DFT can also misrank two forms, as r²SCAN puts rutile above anatase, and hcp Co above bcc."], "structure": {"cell": {"a": 7.134, "c": 4.056}, "sites": [["Y", "3f", 0.4158, 0, 0], ["Pd", "1a", 0, 0, 0], ["Pd", "2d", "1/3", "2/3", 0.5], ["Al", "3g", 0.7649, 0, 0.5]], "relaxed_in": "r²SCAN", "before_relaxation": {"source": "a calculated one from the Materials Project", "space_group": "P-62m", "cell": {"a": 7.148, "c": 4.041}, "sites": [["Y", "3f", 0.4162, 0, 0], ["Pd", "1a", 0, 0, 0], ["Pd", "2d", "1/3", "2/3", 0.5], ["Al", "3g", 0.7649, 0, 0.5]]}}, "values": {"formation_energy_eV_per_atom": -0.9, "energy_above_hull_meV_per_atom": 16, "cohesive_energy_eV_per_atom": 4.84, "band_gap_eV": 0.0, "states_at_fermi_level_per_eV_per_atom": 0.66, "unenhanced_sommerfeld_coefficient_mJ_per_K2_per_mol_of_atoms": 1.56, "density_g_per_cm3": 6.19, "volume_Å3_per_atom": 19.87, "magnetic_order": "none", "dimensions_of_bonding": 3, "is_polar": false, "nearest_neighbours_Å": {"Pd–Al": 2.63, "Y–Pd": 2.95}, "neighbours": {"Y": "5 Pd (4 at 2.95 and 1 at 2.97 Å) and 6 Al (2 at 3.21 and 4 at 3.28 Å)", "Pd1": "6 Al at 2.63 Å and 3 Y at 2.97 Å", "Pd2": "3 Al at 2.80 Å and 6 Y at 2.95 Å", "Al": "4 Pd (2 at 2.63 and 2 at 2.80 Å), 2 Al at 2.90 Å and 6 Y (2 at 3.21 and 4 at 3.28 Å)"}, "shortest_distances_of_other_pairs_Å": {"Y–Y": 3.72}, "lowest_mixture_of_other_formulas": [{"formula": "Y2Pd2Al", "space_group": "C2/c", "share_of_atoms": 0.556, "formation_energy_eV_per_atom": -0.893, "structure_is_from": "Alexandria"}, {"formula": "YPdAl2", "space_group": "Cmcm", "share_of_atoms": 0.444, "formation_energy_eV_per_atom": -0.837, "structure_is_by_analogy": true}], "energy_above_that_mixture_meV_per_atom": -32}, "notes_on_the_results": {"notes": ["The crystal lies 16 meV per atom above another structure of this formula, one from the Materials Project in space group Pnma. That structure has a formation energy of −0.916 eV per atom and 19.8 Å³ per atom, and is listed with 12 atoms in its primitive cell. On its own mesh of k-points, that structure's gap is zero in r²SCAN. The Materials Project or the COD lists a sample in that space group.", "The relaxed crystal is itself among the listed phases, one from the Materials Project, and the Materials Project or the COD lists a sample in its space group.", "No lower state came from starting with parallel or opposed spins."]}, "run_times": {"relaxation_and_ground_state": ["r²SCAN single point, 11 runs: from 6 s (9 atoms, 250 k-points, light settings) to 63 s (9 atoms, 225 k-points, spin-polarised, light settings) on 4 vCPUs, summing to 5.1 min.", "r²SCAN single point, 3 runs (18 atoms, spin-polarised, light settings): from 26 s (180 k-points) to 43 s (162 k-points) on 16 vCPUs (AMD EPYC), summing to 95 s.", "r²SCAN relaxation (9 atoms, 250 k-points, 7 steps): 46 s on 4 vCPUs (AMD EPYC).", "r²SCAN single point with band energies (9 atoms, 360 k-points, bands at 120 k-points): 15 s on 16 vCPUs (Intel Xeon).", "Together these used 53 vCPU-minutes."]}}